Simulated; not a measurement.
{"formula": "Rb4PuO5", "space_group": "I4/m", "property": "magnetic ground state among collinear orders", "method": {"name": "r²SCAN", "program": "dft", "known_error": "On compounds of Ce, Yb and the actinides in our tests, it told rightly whether a magnet has a net moment or is an antiferromagnet in 29 of 41, and gave moments to 30 of 43 that have no magnetic order."}, "notes": ["The moments are spins alone, and a site's is that within a sphere whose radius is about 0.4 of its atom's shortest bond.", "A label such as O1 counts that element's sites, in the structure's order.", "A partly filled 5f shell has several states in r²SCAN, and a calculation can end in one that is up to 0.1 eV per atom above the lowest, with another gap and another ranking of the magnetic orders.", "The moments on plutonium are the spins alone, without the orbital moment, which opposes the spin and is usually as large or larger. The real moments on plutonium, and their order, may be quite different, or they may vanish.", "r²SCAN puts the filled 5f levels of plutonium too high and the empty ones too low, so the real gap may be much wider than r²SCAN's, as it was by 1.5 to 2 eV in our tests of three dioxides."], "caution": "Some of these results are doubtful; see the notes after them.", "structure": {"cell": {"a": 10.264, "c": 4.427}, "sites": [["Rb", "8h", 0.2459, 0.4012, 0], ["Pu", "2a", 0, 0, 0], ["O", "2b", 0, 0, 0.5], ["O", "8h", 0.0761, 0.1815, 0]], "relaxed_in": "r²SCAN", "starting_structure": "a guess, made by putting other elements into another crystal's structure, and relaxing or resizing it with learned potentials"}, "values": {"magnetic_order": "ferromagnetic", "kind_of_order_is_decided_in_this_method": false, "net_moment_μB_per_formula_unit": 2.0, "magnetisation_T": 0.1, "site_moments_μB": {"Pu": 2.02, "O1": -0.03, "O2": -0.09}, "list_of_orders_from_another_structure_or_filling": [{"order": "spins opposed in all of the Pu–Pu pairs at 4.39 Å and half at 7.60 Å", "energy_meV_per_magnetic_atom": -150}, {"order": "parallel spins", "energy_meV_per_magnetic_atom": 0}, {"order": "spins opposed in none of the Pu–Pu pairs at 4.39 Å and half at 7.60 Å", "energy_meV_per_magnetic_atom": 0.1}, {"order": "spins opposed in none of the Pu–Pu pairs at 4.39 Å and all at 7.60 Å", "energy_meV_per_magnetic_atom": 0.2}]}, "ground_state": {"method": "r²SCAN", "program": "dft", "energy_above_hull_meV_per_atom": 2}, "notes_on_the_results": {"notes": ["By their coarse meshes of k-points, the list's energies can be several meV off.", "The magnetic order is undecided, since an order that lay near or below parallel spins in rougher runs has no final run on this structure. The values are for the lowest that has one. The pairs that O bridges at over 140° are Pu–O–Pu at 4.43 Å (180°).", "This is the lowest state found from nine collinear starts. The list's distances and energies, per Pu, are from rougher runs with fewer k-points, on the structure to which parallel spins first relaxed. With the two compared states relaxed and with the full k-points, the best other state lies 5.6 meV per Pu higher. The list leaves out the state without moments, which lies at +332. In the list, the states at 0, +0.1 and +0.2 are metals.", "Parallel spins gain 174 meV per Pu on leaving the crystal's symmetry, under which the electrons share a degenerate level's orbitals equally. That comes from filling some of those orbitals rather than others, together with the distortion, and mostly from the filling if the atoms hardly move.", "Spin–orbit coupling, which the search of orders leaves out, splits an f shell's levels by itself, so the real crystal may gain nothing by distorting.", "A distortion to a lower symmetry shifts atoms by up to 0.01 Å, which is averaged out in the structure that is given.", "Another order, which lay 0.1 meV per Pu above parallel spins in the rougher runs, has no final run on this state's structure. So their lead may be smaller.", "The list is from before parallel spins gained 174 meV per Pu, so its differences hold much of that gain, and aren't couplings of the spins.", "A further run with spin–orbit coupling isn't counted, since we couldn't show that it has the same state of the electrons.", "The bands are those of the cell of 20 atoms that gives the energy. It is made of copies or near copies of a smaller one, of 10 atoms, but a fresh run in that ended 2.4 meV per atom higher, with a gap of 0.67 eV on its own k-mesh. Such a difference can come from another state of the electrons, from a slight distortion that is lost, or from the k-mesh.", "A further start on the same structure and k-points, with the DFT code's light search for a lower state, ended at the same energy. That search tries few states, and is no full test of this one's stability, so there may be a lower one, with other bands."]}}